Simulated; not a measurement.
{"film": "amorphous In–Ga oxide (In:Ga = 3:1)", "defect": "one added H", "method": "Plane-wave PAW DFT in VASP 6.6.1, with the potentials In_d, Ga_d_GW, Zn, O and H, at 450 eV, in a periodic amorphous cell of about 72 metal atoms, made self-consistent at the one k-point (¼, ¼, ¼). Each run begins with a rough one in PBEsol, which in a charged cell gives a BRMIX warning, as it starts from neutral atoms. Every run is a single point at a structure that r²SCAN relaxed in our DFT code, in a cell that a learned potential had quenched. A defect's structure is a minimum from a search about one site. It needn't be the lowest there, nor its charge the stable one. The cell has one defect for about 100 O, and a uniform background cancels any charge. Its O are matched to the perfect film's by the least movement, which also names any vacant site, and a distance from the defect is from the nearest of that site and its H. r²SCAN and LAK are meta-GGAs, and HSE06 is a screened hybrid. A quadrupole coupling, as NMR sees it, is C_Q = eQV_zz/h, where V_zz is the largest principal value in size of the electric field gradient at the nucleus, with the atoms at rest and no spin. η is that tensor's asymmetry, from 0 to 1, and near 1 the sign of C_Q means little. Q is 2.85783 for ²H, −25.58 for ¹⁷O, 772 for ¹¹⁵In, 107 for ⁷¹Ga and 122 for ⁶⁷Zn, in mb (Pyykkö, Mol. Phys. 116, 1328, 2018), the last good to 8%. The cores are frozen, so their polarisation is left out. The atoms described are any H, any hydroxyl's O, the nearest metal to any H on metal and, where electrons are trapped, the nearby metal or pair of metals whose spheres gain most s electrons in r²SCAN. Beside an H, those must also match the metals that hold the electrons in our DFT code. If that leaves no O or no metal, the most changed one is added, which is that within 4 Å whose 1s level the defect moves most, up or down. In, Ga and Zn count as bonded to O within 2.65, 2.35 and 2.5 Å, and to H within 2.45, 2.2 and 2.25, and H to O within 1.3.", "film's_making": "The film is modelled by 8 cubic, periodic and stoichiometric cells of 180 atoms, with no surface and no hydrogen of their own. A learned potential cooled each from a melt, at 10 K/ps from 1,900 to 700 K, at no pressure. r²SCAN relaxed the cells to zero pressure, though a cube keeps a shear stress of about 1 GPa, and aged them: it put a vacancy (neutral, and +2) or a proton at each O, or a hydride beside each metal atom, relaxed, undid that and relaxed again, and kept any form that was over 0.04 eV lower with no O–O or metal–metal bond. A wider search can still find lower ones. A sputtered or ALD film isn't made so, and its structure may differ.", "known_errors": "Against PySCF's r²SCAN with all electrons in 11 small molecules, the gradients at In, Ga and Zn were on average 10 to 12% too small with the usual potentials, and 2 to 4% with semicore ones, which free the next s and p shells. With either they were about 4% too small at O, and 3% too large at H. In four cells of amorphous InGaZnO₄, semicore potentials raised In's by 10%, Ga's by 9% and Zn's by 4%. No value here is corrected for that. In five defects' cells with the usual potentials, a cutoff of 600 eV or four k-points moved an element's in r²SCAN by under 1% on average. No larger cell was tried, and no second code has repeated a film.", "lab_check": "Against seven measured couplings of Zn, Ga and O in crystalline oxides and hydroxides, r²SCAN's median miss was 20%, which misses our bar of 15%, LAK's 20% and HSE06's 18%. r²SCAN's were 20 to 26% too small at three Ga, 43% at the one Zn, and up to 17% too large at three O. With semicore potentials, which we tried afterwards, its median miss was 18%. We found none at In or H, or in a film.", "series": "Quadrupole couplings: added H atoms in amorphous In–Ga oxide (In:Ga = 3:1)", "cell": {"name": "cell 5, site 76", "atoms_with_no_defect": "In54 Ga18 O108", "side_Å": 13.21, "film's_density_g/cm³": 6.51}, "charge": "−1", "hydrogen_is": "H on metal", "atoms_within_4_Å_of_the_defect_or_described_below,_by_their_numbers_in_this_cell,_xyz_in_Å": "H 180: 0.00 0.00 0.00; Ga 61: -1.04 -1.08 -0.78; In 9: -0.75 0.95 1.61; O 119: 0.68 2.17 0.66; O 174: 0.06 -2.46 -0.13; O 99: -2.46 -0.04 0.26; O 128: 0.13 -0.78 2.39; O 129: -0.50 -0.48 -2.43; Ga 65: 1.27 -1.79 1.30; O 72: 2.66 -1.99 0.07; O 103: -1.97 2.23 -1.73; In 13: -0.58 3.50 -0.54; O 95: -2.45 -2.30 -1.40; Ga 56: -3.36 1.30 -0.72; O 105: 2.67 0.59 -2.67; O 96: 2.77 -0.83 2.53; In 48: -1.40 1.10 -3.43; Ga 63: 2.03 2.81 1.73; O 177: -2.52 1.46 2.57; In 27: 1.17 -0.70 -3.72", "about_this_form": ["A wider search in r²SCAN has since found a lower form at this site and charge.", "This form came from a search for H on metal, which usually isn't the lowest at this charge: in r²SCAN a hydroxyl beside a metal–metal bond is often lower."], "nuclei": [{"nucleus": "²H of atom 180", "is": "an H on metal", "neighbours_(and_how_many_O_each_metal_has)": "Ga at 1.69 Å (4 O), In at 2.01 Å (5 O); nearest O at 2.37 and 2.47 Å", "C_Q_MHz": {"r²SCAN": 0.048, "LAK": 0.051, "HSE06": 0.05}, "η": {"r²SCAN": 0.39, "LAK": 0.38, "HSE06": 0.4}}, {"nucleus": "¹⁷O of atom 174", "is": "the most changed O within 4 Å", "neighbours_(and_how_many_O_each_metal_has)": "Ga at 1.89 Å (4 O), Ga at 1.99 Å (5 O), In at 2.20 Å (6 O), In at 2.31 Å (7 O)", "from_the_defect_Å": 2.47, "in_the_perfect_film": "Ga at 1.83 Å (4 O), Ga at 1.99 Å (5 O), In at 2.29 Å (6 O), In at 2.37 Å (7 O)", "moved_from_there_Å": 0.13, "in_the_perfect_film_in_r²SCAN": {"C_Q_MHz": -2.91, "η": 0.93}, "C_Q_MHz": {"r²SCAN": -1.9, "LAK": -1.79, "HSE06": -1.96}, "η": {"r²SCAN": 0.74, "LAK": 0.74, "HSE06": 0.73}}, {"nucleus": "⁷¹Ga of atom 61", "is": "the nearest metal to an H on metal", "neighbours": "O at 1.84, 1.89, 1.96 and 2.04 Å; H at 1.69 Å; nearest metal In at 3.15 Å", "from_the_defect_Å": 1.69, "in_the_perfect_film": "O at 1.81, 1.83, 1.88 and 1.88 Å; nearest metal Ga at 3.28 Å", "moved_from_there_Å": 0.16, "in_the_perfect_film_in_r²SCAN": {"C_Q_MHz": 13.9, "η": 0.58}, "C_Q_MHz": {"r²SCAN": 10.5, "LAK": 10.7, "HSE06": 10.6}, "η": {"r²SCAN": 0.5, "LAK": 0.51, "HSE06": 0.48}}], "other_atoms_within_4_Å": {"columns": "the atom (and its neighbours), its distance from the defect in Å, C_Q in MHz in the perfect film in r²SCAN, the same here in r²SCAN, LAK and HSE06, and η here in r²SCAN", "rows": ["In 9 (5 O and 1 H, was 6 O) 2.01 -216 -233 -231 -246 0.88", "O 119 (In2Ga) 2.37 4.97 5.84 5.51 6.02 0.42", "O 99 (In2Ga2, was InGa2) 2.47 4.58 2.97 2.85 3.06 0.64", "O 128 (In3Ga) 2.51 2.55 2.36 2.22 2.46 0.88", "O 129 (In2Ga) 2.53 5.15 5.78 5.38 6.07 0.32", "Ga 65 (5 O) 2.56 -24.6 -26.8 -27.2 -27.8 0.61", "O 72 (In3Ga) 3.32 -2.55 -2.79 -2.64 -2.88 0.72", "O 103 (In3Ga) 3.44 2.44 2.65 2.51 2.75 0.18", "In 13 (6 O) 3.59 -193 -207 -206 -217 0.75", "O 95 (In3Ga) 3.64 1.76 1.65 1.57 1.69 0.12", "Ga 56 (4 O) 3.67 17.5 -20.2 -20.4 -20.9 0.59", "O 105 (In3) 3.82 5.03 5.09 4.68 5.37 0.38", "O 96 (In2Ga2) 3.84 -3.17 -3.12 -3.05 -3.15 0.57", "In 48 (5 O) 3.87 113 106 105 113 0.91", "Ga 63 (4 O) 3.87 11.9 10.0 10.1 10.7 0.62", "O 177 (In3Ga) 3.88 2.63 2.52 2.37 2.62 0.18", "In 27 (6 O) 3.96 -172 -173 -170 -181 0.43"]}, "run_times": ["r²SCAN ground state, with core levels and field gradients, in VASP, 2 runs (180 to 181 atoms): 562 to 638 s each on 16 vCPUs (AMD EPYC).", "LAK ground state, with core levels and field gradients, in VASP (181 atoms): 758 s on 16 vCPUs (Intel Xeon).", "HSE06 ground state, with core levels and field gradients, in VASP (181 atoms): 3,481 s on 16 vCPUs (AMD EPYC)."]}